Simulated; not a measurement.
{"material": "amorphous Al₀.₅Y₀.₅O₁.₀₉N₀.₂₇ on GaN", "family": "amorphous insulators on GaN and silicon carbide", "design": {"channel": "GaN", "host": "Y", "guest": "Al", "share": 0.5, "nitrogen": 0.2}, "what": "one periodic stack of amorphous Al₀.₅Y₀.₅O₁.₀₉N₀.₂₇ and GaN(0001), with two interfaces", "formula": "Al25Ga120Y25H18N136O60", "method": "Quenched from the melt with the learned potential PET-MAD, and partly relaxed in r²SCAN with the channel's inner planes held. The barriers use this stack's line-up, HSE06 edges for the channel, and dielectric-dependent PBE0 edges for the vibrating glass. The channel is two mirrored halves, whose backs are capped with hydrogen and face each other across a gap.", "check_against_measurements": {"summary": "Barriers for holes were compared with 18 photoemission values from three groups, mostly of simple oxides on GaN. A change of insulator within one group's values was 0.63 eV off, against 1.03 eV for predicting no change, but among the metal oxides alone it was hardly better than predicting no change. Barriers for electrons failed the same check (1.6 eV off, no better than no change), and oxynitrides, the interface's own dipole and the other properties are unchecked.", "properties": {"barrier for holes": {"bar": "missed, with an error in a change of 0.63 eV, where 0.5 was allowed and predicting no change gives 1.03", "least_change_taken_as_resolved": "0.65 eV"}}, "failed": {"barrier for electrons": "an error in a change of 1.63 eV, against a bar of 0.50 and 1.60 for predicting no change"}}, "known_limit": "Against 12 measured cases on GaN and SiC, ten of this method's conduction edges were within about 0.8 eV, as often high as low. MgO's was about 3 eV too low, and that of an oxide of Al and Ti 1.5 eV too high. So a change in the barrier for electrons between insulators was no better than predicting none.", "caveats": ["By our own rule, a cell is partly crystallised if its cations' strongest Bragg peak is over half a perfect crystal's. Glassy ones have 0.15 to 0.4 of it, and some lie between.", "The hybrid's gaps of these glasses can miss those of real films by about 2 eV either way. Silica's is 9.9 eV against a measured 8.9 (Afanas'ev and Stesmans, 2000), and MgO's barriers on GaN are 2.3 eV for holes and 0.1 for electrons, against a measured 1.2 and 2.8 (Supardan and colleagues, 2019)."], "against_photoemission": "This very pair wasn't compared. In the check's Al₂O₃ on GaN, the insulator's conduction edge over the channel's valence edge is 0.13 eV above the median of 3 series of measurements (whose values span 0.8 eV), and the barrier for holes is within 0.1 eV of the median of 2 series of measurements (whose values span 0.8 eV). In the check's Al₀.₆₄Ti₀.₃₆O₁.₆₈ on GaN, the insulator's conduction edge over the channel's valence edge is 1.55 eV above one group's measured value, and the barrier for holes is 0.66 eV above one group's measured value. Nitrogen moves the valence edge, and this design may miss by another amount.", "quench_ps": 13.8, "partly_crystallised": false, "strongest_bragg_peak_of_the_cations": 0.164, "barriers_ev": {"electrons": 1.611, "holes": 0.127}, "r2scan_gap_at_one_k_point_ev": 1.236, "largest_force_left_ev_angstrom": 0.188, "structure_from_learned_potential": {"lattice_angstrom": [[9.567, 5.524, 0.0], [-9.567, 5.524, 0.0], [0.0, 0.0, 47.769]], "sites_fractional": [["Ga", 0.9931, 0.4941, 0.5854], ["Ga", 0.181, 0.8402, 0.5865], ["Ga", 0.9959, 0.002, 0.5942], ["Ga", 0.1568, 0.3262, 0.5843], ["Ga", 0.3339, 0.662, 0.5809], ["Ga", 0.3255, 0.1681, 0.5874], ["Ga", 0.5016, 0.4958, 0.5883], ["Ga", 0.6681, 0.8338, 0.5895], ["Ga", 0.4768, 0.9863, 0.5867], ["Ga", 0.6601, 0.3278, 0.5899], ["Ga", 0.8345, 0.6652, 0.581], ["Ga", 0.8241, 0.1596, 0.5909], ["N", 0.166, 0.6645, 0.5734], ["N", 0.3303, 0.0082, 0.5711], ["N", 0.1564, 0.1588, 0.5734], ["N", 0.3315, 0.4952, 0.573], ["N", 0.5001, 0.8316, 0.5746], ["N", 0.4974, 0.3298, 0.5741], ["N", 0.6677, 0.6683, 0.5741], ["N", 0.8315, 0.9977, 0.5758], ["N", 0.6543, 0.156, 0.5764], ["N", 0.8262, 0.4946, 0.5731], ["N", 0.0051, 0.8349, 0.5774], ["N", 0.9883, 0.3254, 0.5735], ["Ga", 0.1655, 0.6664, 0.532], ["Ga", 0.3339, 0.0023, 0.5315], ["Ga", 0.1652, 0.1643, 0.5332], ["Ga", 0.3334, 0.4979, 0.532], ["Ga", 0.5023, 0.8351, 0.5324], ["Ga", 0.4998, 0.3321, 0.5335], ["Ga", 0.6651, 0.667, 0.5326], ["Ga", 0.8345, 0.0008, 0.5346], ["Ga", 0.666, 0.1659, 0.5343], ["Ga", 0.8315, 0.4976, 0.5321], ["Ga", 0.0025, 0.8369, 0.5335], ["Ga", 0.9977, 0.331, 0.5328], ["N", 0.0, 0.5, 0.5196], ["N", 0.1667, 0.8333, 0.5196], ["N", 0.0, 0.0, 0.5196], ["N", 0.1667, 0.3333, 0.5196], ["N", 0.3333, 0.6667, 0.5196], ["N", 0.3333, 0.1667, 0.5196], ["N", 0.5, 0.5, 0.5196], ["N", 0.6667, 0.8333, 0.5196], ["N", 0.5, 0.0, 0.5196], ["N", 0.6667, 0.3333, 0.5196], ["N", 0.8333, 0.6667, 0.5196], ["N", 0.8333, 0.1667, 0.5196], ["Ga", 0.0, 0.5, 0.4786], ["Ga", 0.1667, 0.8333, 0.4786], ["Ga", 0.0, 0.0, 0.4786], ["Ga", 0.1667, 0.3333, 0.4786], ["Ga", 0.3333, 0.6667, 0.4786], ["Ga", 0.3333, 0.1667, 0.4786], ["Ga", 0.5, 0.5, 0.4786], ["Ga", 0.6667, 0.8333, 0.4786], ["Ga", 0.5, 0.0, 0.4786], ["Ga", 0.6667, 0.3333, 0.4786], ["Ga", 0.8333, 0.6667, 0.4786], ["Ga", 0.8333, 0.1667, 0.4786], ["N", 0.1667, 0.6667, 0.4652], ["N", 0.3333, 1.0, 0.4652], ["N", 0.1667, 0.1667, 0.4652], ["N", 0.3333, 0.5, 0.4652], ["N", 0.5, 0.8333, 0.4652], ["N", 0.5, 0.3333, 0.4652], ["N", 0.6667, 0.6667, 0.4652], ["N", 0.8333, 1.0, 0.4652], ["N", 0.6667, 0.1667, 0.4652], ["N", 0.8333, 0.5, 0.4652], ["N", 0.0, 0.8333, 0.4652], ["N", 1.0, 0.3333, 0.4652], ["Ga", 0.1667, 0.6667, 0.4243], ["Ga", 0.3333, 1.0, 0.4243], ["Ga", 0.1667, 0.1667, 0.4243], ["Ga", 0.3333, 0.5, 0.4243], ["Ga", 0.5, 0.8333, 0.4243], ["Ga", 0.5, 0.3333, 0.4243], ["Ga", 0.6667, 0.6667, 0.4243], ["Ga", 0.8333, 1.0, 0.4243], ["Ga", 0.6667, 0.1667, 0.4243], ["Ga", 0.8333, 0.5, 0.4243], ["Ga", 0.0, 0.8333, 0.4243], ["Ga", 1.0, 0.3333, 0.4243], ["N", 0.0, 0.5, 0.4109], ["N", 0.1667, 0.8333, 0.4109], ["N", 0.0, 0.0, 0.4109], ["N", 0.1667, 0.3333, 0.4109], ["N", 0.3333, 0.6667, 0.4109], ["N", 0.3333, 0.1667, 0.4109], ["N", 0.5, 0.5, 0.4109], ["N", 0.6667, 0.8333, 0.4109], ["N", 0.5, 0.0, 0.4109], ["N", 0.6667, 0.3333, 0.4109], ["N", 0.8333, 0.6667, 0.4109], ["N", 0.8333, 0.1667, 0.4109], ["Ga", 0.0, 0.5, 0.3699], ["Ga", 0.1667, 0.8333, 0.3699], ["Ga", 0.0, 0.0, 0.3699], ["Ga", 0.1667, 0.3333, 0.3699], ["Ga", 0.3333, 0.6667, 0.3699], ["Ga", 0.3333, 0.1667, 0.3699], ["Ga", 0.5, 0.5, 0.3699], ["Ga", 0.6667, 0.8333, 0.3699], ["Ga", 0.5, 0.0, 0.3699], ["Ga", 0.6667, 0.3333, 0.3699], ["Ga", 0.8333, 0.6667, 0.3699], ["Ga", 0.8333, 0.1667, 0.3699], ["N", 0.1667, 0.6667, 0.3565], ["N", 0.3333, 1.0, 0.3565], ["N", 0.1667, 0.1667, 0.3565], ["N", 0.3333, 0.5, 0.3565], ["N", 0.5, 0.8333, 0.3565], ["N", 0.5, 0.3333, 0.3565], ["N", 0.6667, 0.6667, 0.3565], ["N", 0.8333, 1.0, 0.3565], ["N", 0.6667, 0.1667, 0.3565], ["N", 0.8333, 0.5, 0.3565], ["N", 0.0, 0.8333, 0.3565], ["N", 1.0, 0.3333, 0.3565], ["H", 0.3333, 1.0, 0.3351], ["H", 0.1667, 0.1667, 0.3351], ["H", 0.3333, 0.5, 0.3351], ["H", 0.5, 0.8333, 0.3351], ["H", 0.6667, 0.6667, 0.3351], ["H", 0.6667, 0.1667, 0.3351], ["H", 0.8333, 0.5, 0.3351], ["H", 0.0, 0.8333, 0.3351], ["H", 1.0, 0.3333, 0.3351], ["Ga", 0.0176, 0.5065, 0.9945], ["Ga", 0.1649, 0.8366, 0.9967], ["Ga", 0.0051, 0.0054, 0.007], ["Ga", 0.1892, 0.3459, 0.9987], ["Ga", 0.3432, 0.6923, 0.0032], ["Ga", 0.3452, 0.1866, 0.9908], ["Ga", 0.4809, 0.492, 0.9991], ["Ga", 0.6702, 0.8452, 0.002], ["Ga", 0.4826, 0.9843, 0.9987], ["Ga", 0.6694, 0.3338, 0.0061], ["Ga", 0.8254, 0.6692, 0.003], ["Ga", 0.8478, 0.1797, 0.0008], ["N", 0.1656, 0.6737, 0.0133], ["N", 0.329, 0.0062, 0.0109], ["N", 0.1734, 0.1697, 0.0124], ["N", 0.336, 0.5208, 0.0151], ["N", 0.5136, 0.8468, 0.0173], ["N", 0.505, 0.3373, 0.013], ["N", 0.655, 0.6659, 0.0128], ["N", 0.8397, 0.0082, 0.0147], ["N", 0.6651, 0.1619, 0.0106], ["N", 0.8401, 0.5034, 0.0111], ["N", 0.9977, 0.8341, 0.0137], ["N", 0.016, 0.3452, 0.0126], ["Ga", 0.1656, 0.6672, 0.0538], ["Ga", 0.332, 0.0012, 0.0523], ["Ga", 0.1704, 0.1692, 0.0541], ["Ga", 0.3336, 0.5029, 0.0549], ["Ga", 0.5011, 0.8346, 0.0564], ["Ga", 0.4981, 0.3326, 0.0543], ["Ga", 0.6632, 0.6658, 0.0543], ["Ga", 0.8332, 0.0008, 0.0556], ["Ga", 0.6653, 0.1631, 0.0541], ["Ga", 0.8367, 0.5012, 0.0542], ["Ga", 0.0016, 0.8329, 0.0551], ["Ga", 0.004, 0.3369, 0.0535], ["N", 0.0, 0.5, 0.0678], ["N", 0.1667, 0.8333, 0.0678], ["N", 0.0, 0.0, 0.0678], ["N", 0.1667, 0.3333, 0.0678], ["N", 0.3333, 0.6667, 0.0678], ["N", 0.3333, 0.1667, 0.0678], ["N", 0.5, 0.5, 0.0678], ["N", 0.6667, 0.8333, 0.0678], ["N", 0.5, 0.0, 0.0678], ["N", 0.6667, 0.3333, 0.0678], ["N", 0.8333, 0.6667, 0.0678], ["N", 0.8333, 0.1667, 0.0678], ["Ga", 0.0, 0.5, 0.1087], ["Ga", 0.1667, 0.8333, 0.1087], ["Ga", 0.0, 0.0, 0.1087], ["Ga", 0.1667, 0.3333, 0.1087], ["Ga", 0.3333, 0.6667, 0.1087], ["Ga", 0.3333, 0.1667, 0.1087], ["Ga", 0.5, 0.5, 0.1087], ["Ga", 0.6667, 0.8333, 0.1087], ["Ga", 0.5, 0.0, 0.1087], ["Ga", 0.6667, 0.3333, 0.1087], ["Ga", 0.8333, 0.6667, 0.1087], ["Ga", 0.8333, 0.1667, 0.1087], ["N", 0.1667, 0.6667, 0.1221], ["N", 0.3333, 1.0, 0.1221], ["N", 0.1667, 0.1667, 0.1221], ["N", 0.3333, 0.5, 0.1221], ["N", 0.5, 0.8333, 0.1221], ["N", 0.5, 0.3333, 0.1221], ["N", 0.6667, 0.6667, 0.1221], ["N", 0.8333, 1.0, 0.1221], ["N", 0.6667, 0.1667, 0.1221], ["N", 0.8333, 0.5, 0.1221], ["N", 0.0, 0.8333, 0.1221], ["N", 1.0, 0.3333, 0.1221], ["Ga", 0.1667, 0.6667, 0.1631], ["Ga", 0.3333, 1.0, 0.1631], ["Ga", 0.1667, 0.1667, 0.1631], ["Ga", 0.3333, 0.5, 0.1631], ["Ga", 0.5, 0.8333, 0.1631], ["Ga", 0.5, 0.3333, 0.1631], ["Ga", 0.6667, 0.6667, 0.1631], ["Ga", 0.8333, 1.0, 0.1631], ["Ga", 0.6667, 0.1667, 0.1631], ["Ga", 0.8333, 0.5, 0.1631], ["Ga", 0.0, 0.8333, 0.1631], ["Ga", 1.0, 0.3333, 0.1631], ["N", 0.0, 0.5, 0.1765], ["N", 0.1667, 0.8333, 0.1765], ["N", 0.0, 0.0, 0.1765], ["N", 0.1667, 0.3333, 0.1765], ["N", 0.3333, 0.6667, 0.1765], ["N", 0.3333, 0.1667, 0.1765], ["N", 0.5, 0.5, 0.1765], ["N", 0.6667, 0.8333, 0.1765], ["N", 0.5, 0.0, 0.1765], ["N", 0.6667, 0.3333, 0.1765], ["N", 0.8333, 0.6667, 0.1765], ["N", 0.8333, 0.1667, 0.1765], ["Ga", 0.0, 0.5, 0.2175], ["Ga", 0.1667, 0.8333, 0.2175], ["Ga", 0.0, 0.0, 0.2175], ["Ga", 0.1667, 0.3333, 0.2175], ["Ga", 0.3333, 0.6667, 0.2175], ["Ga", 0.3333, 0.1667, 0.2175], ["Ga", 0.5, 0.5, 0.2175], ["Ga", 0.6667, 0.8333, 0.2175], ["Ga", 0.5, 0.0, 0.2175], ["Ga", 0.6667, 0.3333, 0.2175], ["Ga", 0.8333, 0.6667, 0.2175], ["Ga", 0.8333, 0.1667, 0.2175], ["N", 0.1667, 0.6667, 0.2309], ["N", 0.3333, 1.0, 0.2309], ["N", 0.1667, 0.1667, 0.2309], ["N", 0.3333, 0.5, 0.2309], ["N", 0.5, 0.8333, 0.2309], ["N", 0.5, 0.3333, 0.2309], ["N", 0.6667, 0.6667, 0.2309], ["N", 0.8333, 1.0, 0.2309], ["N", 0.6667, 0.1667, 0.2309], ["N", 0.8333, 0.5, 0.2309], ["N", 0.0, 0.8333, 0.2309], ["N", 1.0, 0.3333, 0.2309], ["H", 0.3333, 1.0, 0.2522], ["H", 0.1667, 0.1667, 0.2522], ["H", 0.3333, 0.5, 0.2522], ["H", 0.5, 0.8333, 0.2522], ["H", 0.6667, 0.6667, 0.2522], ["H", 0.6667, 0.1667, 0.2522], ["H", 0.8333, 0.5, 0.2522], ["H", 0.0, 0.8333, 0.2522], ["H", 1.0, 0.3333, 0.2522], ["Al", 0.8252, 0.7799, 0.8854], ["Al", 0.4557, 0.1744, 0.7676], ["O", 0.8243, 0.6196, 0.7272], ["O", 0.3658, 0.6237, 0.6416], ["O", 0.9304, 0.9752, 0.9386], ["N", 0.7968, 0.1723, 0.6961], ["N", 0.5124, 0.5617, 0.8178], ["O", 0.0799, 0.4206, 0.8765], ["O", 0.7927, 0.3919, 0.8986], ["O", 0.4026, 0.2586, 0.8387], ["Al", 0.8271, 0.5317, 0.8742], ["Y", 0.9348, 0.6378, 0.941], ["O", 0.4461, 0.6, 0.8772], ["Y", 0.2634, 0.7265, 0.9359], ["O", 0.0003, 0.1825, 0.7404], ["O", 0.8192, 0.2445, 0.7634], ["Y", 0.3132, 0.3662, 0.9263], ["O", 0.3878, 0.8231, 0.9721], ["O", 0.7915, 0.4585, 0.6822], ["O", 0.8877, 0.2017, 0.9637], ["Y", 0.6597, 0.8295, 0.7773], ["Al", 0.3558, 0.5763, 0.81], ["O", 0.9266, 0.6859, 0.897], ["N", 0.764, 0.0358, 0.8032], ["O", 0.1723, 0.9302, 0.8319], ["O", 0.0898, 0.8404, 0.7249], ["O", 0.5784, 0.8599, 0.6909], ["Y", 0.5591, 0.0775, 0.708], ["O", 0.2571, 0.1483, 0.9068], ["O", 0.7006, 0.8958, 0.9634], ["N", 0.0368, 0.5217, 0.9547], ["Al", 0.4011, 0.764, 0.7018], ["O", 0.9999, 0.5089, 0.6226], ["O", 0.7233, 0.611, 0.8645], ["O", 0.9501, 0.381, 0.8149], ["N", 0.2735, 0.3358, 0.6703], ["O", 0.241, 0.5652, 0.8376], ["Al", 0.5845, 0.6343, 0.8515], ["O", 0.8098, 0.1548, 0.6293], ["N", 0.0309, 0.5072, 0.7318], ["Y", 0.2241, 0.628, 0.7566], ["Y", 0.3069, 0.9966, 0.6572], ["O", 0.5162, 0.1207, 0.9], ["O", 0.2728, 0.2748, 0.7248], ["O", 0.3116, 0.8127, 0.6774], ["O", 0.4173, 0.7409, 0.7933], ["Y", 0.8243, 0.0482, 0.847], ["O", 0.6777, 0.8187, 0.8621], ["O", 0.092, 0.2309, 0.9207], ["Al", 0.2629, 0.5644, 0.8792], ["O", 0.0405, 0.168, 0.828], ["O", 0.7932, 0.136, 0.9138], ["N", 0.9895, 0.9562, 0.8786], ["Al", 0.828, 0.1417, 0.7327], ["N", 0.1642, 0.0613, 0.6799], ["Y", 0.3991, 0.4439, 0.7532], ["Y", 0.1127, 0.7975, 0.8682], ["O", 0.3744, 0.8601, 0.7304], ["Y", 0.7969, 0.412, 0.7405], ["Al", 0.0621, 0.0629, 0.9109], ["Al", 0.8509, 0.4734, 0.815], ["O", 0.3149, 0.8731, 0.6166], ["O", 0.6733, 0.3909, 0.8264], ["Al", 0.1671, 0.176, 0.6449], ["O", 0.5828, 0.2212, 0.7412], ["O", 0.8652, 0.8728, 0.7549], ["N", 0.5016, 0.4977, 0.6266], ["Al", 0.0088, 0.9151, 0.6633], ["Y", 0.86, 0.3482, 0.654], ["N", 0.1731, 0.7811, 0.7749], ["Y", 0.9901, 0.2396, 0.7889], ["Y", 0.9967, 0.6379, 0.6975], ["O", 0.4955, 0.8503, 0.9087], ["O", 0.6148, 0.6206, 0.6752], ["Y", 0.9527, 0.735, 0.7642], ["N", 0.5094, 0.0874, 0.7945], ["N", 0.6972, 0.7341, 0.9137], ["Al", 0.3183, 0.2269, 0.6922], ["Al", 0.8195, 0.0558, 0.9432], ["O", 0.408, 0.9444, 0.853], ["Y", 0.7136, 0.7304, 0.7134], ["Al", 0.6703, 0.0974, 0.7799], ["Al", 0.5724, 0.7608, 0.8955], ["O", 0.4035, 0.1431, 0.9569], ["O", 0.8015, 0.6871, 0.965], ["Al", 0.5173, 0.3971, 0.8156], ["O", 0.1187, 0.8054, 0.9592], ["N", 0.9594, 0.5778, 0.8465], ["Al", 0.4082, 0.9136, 0.8885], ["O", 0.5711, 0.6494, 0.7487], ["O", 0.8395, 0.5268, 0.7816], ["Y", 0.9999, 0.3613, 0.9215], ["O", 0.2758, 0.9136, 0.9108], ["O", 0.6827, 0.3427, 0.6276], ["N", 0.462, 0.1885, 0.6827], ["O", 0.6667, 0.9973, 0.7479], ["Al", 0.701, 0.2027, 0.8955], ["O", 0.2474, 0.7149, 0.8845], ["O", 0.0605, 0.7876, 0.658], ["O", 0.2462, 0.4577, 0.782], ["Y", 0.7763, 0.9978, 0.6621], ["Al", 0.3234, 0.444, 0.64], ["Y", 0.5457, 0.1656, 0.8398], ["Al", 0.7745, 0.8057, 0.9458], ["Y", 0.0728, 0.0357, 0.7255], ["O", 0.7224, 0.1659, 0.8608], ["Al", 0.0541, 0.4777, 0.8438], ["O", 0.2566, 0.5257, 0.918], ["O", 0.2903, 0.0665, 0.752], ["Y", 0.5926, 0.4074, 0.6609], ["Y", 0.1909, 0.6662, 0.6434], ["Y", 0.1279, 0.3955, 0.705], ["Y", 0.3276, 0.8751, 0.8087], ["Al", 0.5514, 0.6647, 0.6453], ["O", 0.4686, 0.3314, 0.7808], ["O", 0.6569, 0.8256, 0.6285], ["N", 0.3363, 0.3638, 0.9718], ["O", 0.0723, 0.4997, 0.6738], ["Al", 0.3667, 0.0897, 0.9222], ["O", 0.1702, 0.3217, 0.6222], ["O", 0.2951, 0.1436, 0.6255], ["N", 0.9925, 0.0161, 0.6337], ["Al", 0.2459, 0.8951, 0.7443], ["O", 0.3238, 0.5922, 0.7174], ["O", 0.8841, 0.9047, 0.6889], ["Y", 0.1785, 0.1126, 0.8474]]}, "structure_after_r2scan": {"lattice_angstrom": [[9.567, 5.524, 0.0], [-9.567, 5.524, 0.0], [0.0, 0.0, 47.769]], "sites_fractional": [["Ga", 0.9924, 0.4936, 0.5851], ["Ga", 0.1819, 0.8405, 0.5863], ["Ga", 0.9959, 0.0016, 0.5942], ["Ga", 0.1583, 0.325, 0.5836], ["Ga", 0.3334, 0.6552, 0.5876], ["Ga", 0.3255, 0.1659, 0.5875], ["Ga", 0.4999, 0.4954, 0.5878], ["Ga", 0.6676, 0.8334, 0.5888], ["Ga", 0.4774, 0.9846, 0.5869], ["Ga", 0.6605, 0.3264, 0.5898], ["Ga", 0.8347, 0.6639, 0.5811], ["Ga", 0.8241, 0.1588, 0.5909], ["N", 0.1677, 0.6638, 0.5744], ["N", 0.3318, 0.0074, 0.571], ["N", 0.1568, 0.1566, 0.5731], ["N", 0.3318, 0.4932, 0.5724], ["N", 0.4969, 0.8272, 0.5752], ["N", 0.4976, 0.329, 0.5744], ["N", 0.668, 0.6674, 0.5739], ["N", 0.8319, 0.9976, 0.5756], ["N", 0.6549, 0.1552, 0.5761], ["N", 0.8249, 0.4933, 0.5727], ["N", 0.0048, 0.8342, 0.5771], ["N", 0.9889, 0.3249, 0.5735], ["Ga", 0.1676, 0.6663, 0.5332], ["Ga", 0.3342, 0.0023, 0.5316], ["Ga", 0.1654, 0.1642, 0.5332], ["Ga", 0.3335, 0.4993, 0.5325], ["Ga", 0.5001, 0.8328, 0.5335], ["Ga", 0.4997, 0.3322, 0.5338], ["Ga", 0.665, 0.6669, 0.5327], ["Ga", 0.8344, 0.0007, 0.5346], ["Ga", 0.6655, 0.1652, 0.5345], ["Ga", 0.8314, 0.4975, 0.5321], ["Ga", 0.0028, 0.8369, 0.5338], ["Ga", 0.9976, 0.3309, 0.533], ["N", 0.0, 0.5, 0.5196], ["N", 0.1667, 0.8333, 0.5196], ["N", 0.0, 0.0, 0.5196], ["N", 0.1667, 0.3333, 0.5196], ["N", 0.3333, 0.6667, 0.5196], ["N", 0.3333, 0.1667, 0.5196], ["N", 0.5, 0.5, 0.5196], ["N", 0.6667, 0.8333, 0.5196], ["N", 0.5, 0.0, 0.5196], ["N", 0.6667, 0.3333, 0.5196], ["N", 0.8333, 0.6667, 0.5196], ["N", 0.8333, 0.1667, 0.5196], ["Ga", 0.0, 0.5, 0.4786], ["Ga", 0.1667, 0.8333, 0.4786], ["Ga", 0.0, 0.0, 0.4786], ["Ga", 0.1667, 0.3333, 0.4786], ["Ga", 0.3333, 0.6667, 0.4786], ["Ga", 0.3333, 0.1667, 0.4786], ["Ga", 0.5, 0.5, 0.4786], ["Ga", 0.6667, 0.8333, 0.4786], ["Ga", 0.5, 0.0, 0.4786], ["Ga", 0.6667, 0.3333, 0.4786], ["Ga", 0.8333, 0.6667, 0.4786], ["Ga", 0.8333, 0.1667, 0.4786], ["N", 0.1667, 0.6667, 0.4652], ["N", 0.3333, 1.0, 0.4652], ["N", 0.1667, 0.1667, 0.4652], ["N", 0.3333, 0.5, 0.4652], ["N", 0.5, 0.8333, 0.4652], ["N", 0.5, 0.3333, 0.4652], ["N", 0.6667, 0.6667, 0.4652], ["N", 0.8333, 1.0, 0.4652], ["N", 0.6667, 0.1667, 0.4652], ["N", 0.8333, 0.5, 0.4652], ["N", 0.0, 0.8333, 0.4652], ["N", 1.0, 0.3333, 0.4652], ["Ga", 0.1667, 0.6667, 0.4243], ["Ga", 0.3333, 1.0, 0.4243], ["Ga", 0.1667, 0.1667, 0.4243], ["Ga", 0.3333, 0.5, 0.4243], ["Ga", 0.5, 0.8333, 0.4243], ["Ga", 0.5, 0.3333, 0.4243], ["Ga", 0.6667, 0.6667, 0.4243], ["Ga", 0.8333, 1.0, 0.4243], ["Ga", 0.6667, 0.1667, 0.4243], ["Ga", 0.8333, 0.5, 0.4243], ["Ga", 0.0, 0.8333, 0.4243], ["Ga", 1.0, 0.3333, 0.4243], ["N", 0.0, 0.5, 0.4109], ["N", 0.1667, 0.8333, 0.4109], ["N", 0.0, 0.0, 0.4109], ["N", 0.1667, 0.3333, 0.4109], ["N", 0.3333, 0.6667, 0.4109], ["N", 0.3333, 0.1667, 0.4109], ["N", 0.5, 0.5, 0.4109], ["N", 0.6667, 0.8333, 0.4109], ["N", 0.5, 0.0, 0.4109], ["N", 0.6667, 0.3333, 0.4109], ["N", 0.8333, 0.6667, 0.4109], ["N", 0.8333, 0.1667, 0.4109], ["Ga", 0.0, 0.5, 0.3699], ["Ga", 0.1667, 0.8333, 0.3699], ["Ga", 0.0, 0.0, 0.3699], ["Ga", 0.1667, 0.3333, 0.3699], ["Ga", 0.3333, 0.6667, 0.3699], ["Ga", 0.3333, 0.1667, 0.3699], ["Ga", 0.5, 0.5, 0.3699], ["Ga", 0.6667, 0.8333, 0.3699], ["Ga", 0.5, 0.0, 0.3699], ["Ga", 0.6667, 0.3333, 0.3699], ["Ga", 0.8333, 0.6667, 0.3699], ["Ga", 0.8333, 0.1667, 0.3699], ["N", 0.1667, 0.6667, 0.3565], ["N", 0.3333, 1.0, 0.3565], ["N", 0.1667, 0.1667, 0.3565], ["N", 0.3333, 0.5, 0.3565], ["N", 0.5, 0.8333, 0.3565], ["N", 0.5, 0.3333, 0.3565], ["N", 0.6667, 0.6667, 0.3565], ["N", 0.8333, 1.0, 0.3565], ["N", 0.6667, 0.1667, 0.3565], ["N", 0.8333, 0.5, 0.3565], ["N", 0.0, 0.8333, 0.3565], ["N", 1.0, 0.3333, 0.3565], ["H", 0.3333, 1.0, 0.3351], ["H", 0.1667, 0.1667, 0.3351], ["H", 0.3333, 0.5, 0.3351], ["H", 0.5, 0.8333, 0.3351], ["H", 0.6667, 0.6667, 0.3351], ["H", 0.6667, 0.1667, 0.3351], ["H", 0.8333, 0.5, 0.3351], ["H", 0.0, 0.8333, 0.3351], ["H", 1.0, 0.3333, 0.3351], ["Ga", 0.0211, 0.504, 0.9948], ["Ga", 0.1607, 0.8312, 0.9971], ["Ga", 0.0043, 0.004, 0.0066], ["Ga", 0.1894, 0.3401, 0.9983], ["Ga", 0.3463, 0.6942, 0.0028], ["Ga", 0.35, 0.1816, 0.9932], ["Ga", 0.4831, 0.4883, 0.9993], ["Ga", 0.6694, 0.845, 0.0015], ["Ga", 0.4788, 0.9928, 0.994], ["Ga", 0.6728, 0.3334, 0.0059], ["Ga", 0.8253, 0.6671, 0.0031], ["Ga", 0.8509, 0.1782, 0.0006], ["N", 0.1677, 0.6721, 0.0135], ["N", 0.3242, 0.0006, 0.0118], ["N", 0.1733, 0.167, 0.013], ["N", 0.3368, 0.5187, 0.0141], ["N", 0.5145, 0.8532, 0.016], ["N", 0.5086, 0.336, 0.014], ["N", 0.6551, 0.6654, 0.0128], ["N", 0.8392, 0.006, 0.0149], ["N", 0.6694, 0.163, 0.0102], ["N", 0.8425, 0.5034, 0.0114], ["N", 0.9961, 0.8327, 0.0138], ["N", 0.0178, 0.3432, 0.0131], ["Ga", 0.1659, 0.667, 0.0537], ["Ga", 0.3321, 0.9999, 0.0524], ["Ga", 0.1698, 0.1685, 0.0542], ["Ga", 0.3333, 0.5028, 0.0543], ["Ga", 0.5016, 0.8361, 0.0553], ["Ga", 0.4989, 0.3326, 0.0547], ["Ga", 0.6629, 0.666, 0.054], ["Ga", 0.833, 0.0006, 0.0554], ["Ga", 0.6652, 0.162, 0.0533], ["Ga", 0.8368, 0.501, 0.0541], ["Ga", 0.0015, 0.833, 0.0549], ["Ga", 0.0041, 0.3365, 0.0535], ["N", 0.0, 0.5, 0.0678], ["N", 0.1667, 0.8333, 0.0678], ["N", 0.0, 0.0, 0.0678], ["N", 0.1667, 0.3333, 0.0678], ["N", 0.3333, 0.6667, 0.0678], ["N", 0.3333, 0.1667, 0.0678], ["N", 0.5, 0.5, 0.0678], ["N", 0.6667, 0.8333, 0.0678], ["N", 0.5, 0.0, 0.0678], ["N", 0.6667, 0.3333, 0.0678], ["N", 0.8333, 0.6667, 0.0678], ["N", 0.8333, 0.1667, 0.0678], ["Ga", 0.0, 0.5, 0.1087], ["Ga", 0.1667, 0.8333, 0.1087], ["Ga", 0.0, 0.0, 0.1087], ["Ga", 0.1667, 0.3333, 0.1087], ["Ga", 0.3333, 0.6667, 0.1087], ["Ga", 0.3333, 0.1667, 0.1087], ["Ga", 0.5, 0.5, 0.1087], ["Ga", 0.6667, 0.8333, 0.1087], ["Ga", 0.5, 0.0, 0.1087], ["Ga", 0.6667, 0.3333, 0.1087], ["Ga", 0.8333, 0.6667, 0.1087], ["Ga", 0.8333, 0.1667, 0.1087], ["N", 0.1667, 0.6667, 0.1221], ["N", 0.3333, 1.0, 0.1221], ["N", 0.1667, 0.1667, 0.1221], ["N", 0.3333, 0.5, 0.1221], ["N", 0.5, 0.8333, 0.1221], ["N", 0.5, 0.3333, 0.1221], ["N", 0.6667, 0.6667, 0.1221], ["N", 0.8333, 1.0, 0.1221], ["N", 0.6667, 0.1667, 0.1221], ["N", 0.8333, 0.5, 0.1221], ["N", 0.0, 0.8333, 0.1221], ["N", 1.0, 0.3333, 0.1221], ["Ga", 0.1667, 0.6667, 0.1631], ["Ga", 0.3333, 1.0, 0.1631], ["Ga", 0.1667, 0.1667, 0.1631], ["Ga", 0.3333, 0.5, 0.1631], ["Ga", 0.5, 0.8333, 0.1631], ["Ga", 0.5, 0.3333, 0.1631], ["Ga", 0.6667, 0.6667, 0.1631], ["Ga", 0.8333, 1.0, 0.1631], ["Ga", 0.6667, 0.1667, 0.1631], ["Ga", 0.8333, 0.5, 0.1631], ["Ga", 0.0, 0.8333, 0.1631], ["Ga", 1.0, 0.3333, 0.1631], ["N", 0.0, 0.5, 0.1765], ["N", 0.1667, 0.8333, 0.1765], ["N", 0.0, 0.0, 0.1765], ["N", 0.1667, 0.3333, 0.1765], ["N", 0.3333, 0.6667, 0.1765], ["N", 0.3333, 0.1667, 0.1765], ["N", 0.5, 0.5, 0.1765], ["N", 0.6667, 0.8333, 0.1765], ["N", 0.5, 0.0, 0.1765], ["N", 0.6667, 0.3333, 0.1765], ["N", 0.8333, 0.6667, 0.1765], ["N", 0.8333, 0.1667, 0.1765], ["Ga", 0.0, 0.5, 0.2175], ["Ga", 0.1667, 0.8333, 0.2175], ["Ga", 0.0, 0.0, 0.2175], ["Ga", 0.1667, 0.3333, 0.2175], ["Ga", 0.3333, 0.6667, 0.2175], ["Ga", 0.3333, 0.1667, 0.2175], ["Ga", 0.5, 0.5, 0.2175], ["Ga", 0.6667, 0.8333, 0.2175], ["Ga", 0.5, 0.0, 0.2175], ["Ga", 0.6667, 0.3333, 0.2175], ["Ga", 0.8333, 0.6667, 0.2175], ["Ga", 0.8333, 0.1667, 0.2175], ["N", 0.1667, 0.6667, 0.2309], ["N", 0.3333, 1.0, 0.2309], ["N", 0.1667, 0.1667, 0.2309], ["N", 0.3333, 0.5, 0.2309], ["N", 0.5, 0.8333, 0.2309], ["N", 0.5, 0.3333, 0.2309], ["N", 0.6667, 0.6667, 0.2309], ["N", 0.8333, 1.0, 0.2309], ["N", 0.6667, 0.1667, 0.2309], ["N", 0.8333, 0.5, 0.2309], ["N", 0.0, 0.8333, 0.2309], ["N", 1.0, 0.3333, 0.2309], ["H", 0.3333, 1.0, 0.2522], ["H", 0.1667, 0.1667, 0.2522], ["H", 0.3333, 0.5, 0.2522], ["H", 0.5, 0.8333, 0.2522], ["H", 0.6667, 0.6667, 0.2522], ["H", 0.6667, 0.1667, 0.2522], ["H", 0.8333, 0.5, 0.2522], ["H", 0.0, 0.8333, 0.2522], ["H", 1.0, 0.3333, 0.2522], ["Al", 0.8472, 0.771, 0.8854], ["Al", 0.4655, 0.1648, 0.768], ["O", 0.8453, 0.6132, 0.729], ["O", 0.3259, 0.6116, 0.6266], ["O", 0.9461, 0.9679, 0.9398], ["N", 0.8104, 0.1749, 0.6963], ["N", 0.5203, 0.5458, 0.8188], ["O", 0.098, 0.4139, 0.8763], ["O", 0.8059, 0.3808, 0.8986], ["O", 0.4094, 0.2395, 0.8389], ["Al", 0.8425, 0.5208, 0.8743], ["Y", 0.932, 0.621, 0.9411], ["O", 0.4623, 0.593, 0.8777], ["Y", 0.2601, 0.7085, 0.9362], ["O", 0.0052, 0.1679, 0.7414], ["O", 0.8268, 0.2326, 0.7635], ["Y", 0.3237, 0.3562, 0.9263], ["O", 0.388, 0.8155, 0.9708], ["O", 0.797, 0.4586, 0.6823], ["O", 0.9155, 0.1937, 0.9649], ["Y", 0.6703, 0.8199, 0.7767], ["Al", 0.3677, 0.5657, 0.8101], ["O", 0.9437, 0.6732, 0.8971], ["N", 0.7666, 0.0231, 0.8031], ["O", 0.1639, 0.9008, 0.8281], ["O", 0.1013, 0.8388, 0.7252], ["O", 0.5672, 0.8797, 0.6845], ["Y", 0.571, 0.0849, 0.7072], ["O", 0.2757, 0.1348, 0.918], ["O", 0.7117, 0.891, 0.9628], ["N", 0.0396, 0.509, 0.955], ["Al", 0.3998, 0.7722, 0.6995], ["O", 0.9809, 0.5049, 0.6222], ["O", 0.7401, 0.6012, 0.8647], ["O", 0.9603, 0.3663, 0.8158], ["N", 0.2815, 0.3453, 0.6688], ["O", 0.2562, 0.5636, 0.8376], ["Al", 0.6, 0.623, 0.8517], ["O", 0.8062, 0.1514, 0.6291], ["N", 0.0461, 0.5016, 0.7314], ["Y", 0.2419, 0.6214, 0.7554], ["Y", 0.3067, 0.9956, 0.6581], ["O", 0.5298, 0.113, 0.9031], ["O", 0.2792, 0.2778, 0.7239], ["O", 0.2804, 0.7896, 0.6778], ["O", 0.4311, 0.7293, 0.7928], ["Y", 0.8316, 0.0377, 0.8457], ["O", 0.6968, 0.8092, 0.8611], ["O", 0.1051, 0.2202, 0.9176], ["Al", 0.2793, 0.5587, 0.8797], ["O", 0.0455, 0.1467, 0.826], ["O", 0.8082, 0.1327, 0.9153], ["N", 0.0208, 0.944, 0.8798], ["Al", 0.8367, 0.1326, 0.7325], ["N", 0.1664, 0.0667, 0.6795], ["Y", 0.4113, 0.4306, 0.7543], ["Y", 0.1282, 0.7871, 0.8671], ["O", 0.3919, 0.878, 0.7276], ["Y", 0.8146, 0.4061, 0.7415], ["Al", 0.0841, 0.051, 0.9128], ["Al", 0.8619, 0.4602, 0.8158], ["O", 0.3143, 0.8785, 0.6172], ["O", 0.6831, 0.3765, 0.8268], ["Al", 0.1699, 0.1773, 0.6444], ["O", 0.5948, 0.22, 0.742], ["O", 0.8723, 0.8568, 0.7557], ["N", 0.5028, 0.5029, 0.6267], ["Al", 0.0087, 0.9179, 0.6633], ["Y", 0.8616, 0.3456, 0.6545], ["N", 0.1941, 0.7754, 0.7735], ["Y", 0.0003, 0.23, 0.7882], ["Y", 0.0149, 0.6379, 0.6982], ["O", 0.5219, 0.8517, 0.9065], ["O", 0.6348, 0.6243, 0.6759], ["Y", 0.9723, 0.7299, 0.7663], ["N", 0.5148, 0.071, 0.794], ["N", 0.7188, 0.7308, 0.9131], ["Al", 0.3216, 0.2329, 0.6909], ["Al", 0.8378, 0.0506, 0.9436], ["O", 0.3943, 0.9395, 0.8552], ["Y", 0.7389, 0.7199, 0.7157], ["Al", 0.6765, 0.0841, 0.7791], ["Al", 0.5937, 0.7571, 0.8947], ["O", 0.444, 0.118, 0.9637], ["O", 0.8005, 0.6735, 0.9652], ["Al", 0.5257, 0.3823, 0.8167], ["O", 0.1126, 0.7918, 0.9599], ["N", 0.9732, 0.5668, 0.8465], ["Al", 0.4189, 0.9066, 0.89], ["O", 0.5793, 0.6369, 0.7479], ["O", 0.8565, 0.5199, 0.7827], ["Y", 0.0123, 0.3519, 0.9207], ["O", 0.2954, 0.9035, 0.9148], ["O", 0.6784, 0.3366, 0.6276], ["N", 0.4638, 0.1887, 0.6828], ["O", 0.677, 0.9856, 0.747], ["Al", 0.7112, 0.1914, 0.8964], ["O", 0.2626, 0.7078, 0.8859], ["O", 0.0533, 0.7872, 0.6572], ["O", 0.2577, 0.448, 0.7821], ["Y", 0.7791, 0.0, 0.6624], ["Al", 0.3204, 0.4504, 0.6376], ["Y", 0.5551, 0.1506, 0.8392], ["Al", 0.786, 0.7995, 0.9458], ["Y", 0.0867, 0.0341, 0.7258], ["O", 0.724, 0.1459, 0.8619], ["Al", 0.0689, 0.4686, 0.8438], ["O", 0.2669, 0.5159, 0.9187], ["O", 0.298, 0.0655, 0.7524], ["Y", 0.5966, 0.403, 0.6613], ["Y", 0.1697, 0.6666, 0.6412], ["Y", 0.1412, 0.398, 0.7032], ["Y", 0.3357, 0.8577, 0.8087], ["Al", 0.5873, 0.6669, 0.645], ["O", 0.4775, 0.3194, 0.782], ["O", 0.6662, 0.8244, 0.6279], ["N", 0.342, 0.3499, 0.9722], ["O", 0.0761, 0.4946, 0.672], ["Al", 0.3901, 0.0744, 0.9281], ["O", 0.1697, 0.315, 0.6213], ["O", 0.2967, 0.1421, 0.6255], ["N", 0.9936, 0.0174, 0.6336], ["Al", 0.2594, 0.8958, 0.744], ["O", 0.3346, 0.603, 0.7144], ["O", 0.8859, 0.9038, 0.6896], ["Y", 0.1823, 0.0881, 0.8437]]}, "definitions": "The barrier for holes is the channel's valence edge less the insulator's, and that for electrons is the insulator's conduction edge less the channel's. By our own rule, the glass's valence edge passes over one filled level for every 20 anions, which in oxides usually puts it 0.2 to 0.7 eV under the highest, and with nitrogen can put it further. Its conduction edge passes over up to as many empty levels that are spread over fewer than ten atoms.", "run_times": ["r²SCAN and HSE06 on the channel's crystal (4 atoms): 11 s on 16 vCPUs (Intel Xeon).", "melt, quench and vibrations of the glass with PET-MAD, 6 runs (109 atoms): 2,263 to 2,664 s each on 4 vCPUs (AMD EPYC).", "r²SCAN relaxation of the glass in the DFT code, 6 runs (109 atoms): 154 to 628 s each on 16 vCPUs (AMD EPYC, Intel Xeon).", "levels of the glass in the DFT code, once with HSE06 and twice with dielectric-dependent PBE0, 6 runs (109 atoms): 159 to 283 s each on 16 vCPUs (AMD EPYC).", "melt and quench of the insulator on the channel with PET-MAD, 10 runs (294 atoms): 724 to 4,471 s each on 16 vCPUs (AMD EPYC, Intel Xeon).", "r²SCAN relaxation of the stack in the DFT code, 10 runs (384 atoms): 407 to 1,516 s each on 16 vCPUs (AMD EPYC, Intel Xeon)."]}